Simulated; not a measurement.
{"material": "amorphous Ga₀.₇Nb₀.₃O₁.₈ on monolayer MoS₂", "family": "amorphous insulators on monolayer channels", "design": {"channel": "MoS2", "host": "Ga", "guest": "Nb", "share": 0.3, "nitrogen": 0}, "what": "one periodic stack of amorphous Ga₀.₇Nb₀.₃O₁.₈ and monolayer MoS₂, with two interfaces", "formula": "Ga31Mo12Nb13H8O83S24", "method": "A stack is periodic, with one perfect trigonal prismatic sheet of 12 formula units between the two faces of a film of the insulator. The film was melted and quenched alone by the learned potential PET-MAD, with every mass set to 25 u, and four hydrogens on each face, which extra anions balance (two H₂O in an oxide). Restraints kept it within 21 Å, the anions apart, and each hydrogen on an anion near its face. That potential, with D3's dispersion, laid the sheet on the film and set the stack's height. Then r²SCAN+rVV10 relaxed its atoms for up to about eight steps at Γ, and r²SCAN at one other k-point lined up the sheet and the film's middle by the potentials at their atoms. The insulator's edges are medians over 6 cells of the glass alone, which PET-MAD quenched and r²SCAN relaxed. They are from PBE0 with 1/ε∞ of exact exchange, in one snapshot of PET-MAD's zero-point and 300 K vibrations. The sheet is cut from the 2H crystal, as r²SCAN+rVV10 relaxes that. Its edges are the free sheet's in HSE06, each moved as spin–orbit coupling moves r²SCAN's. The code is our DFT code, but for the crystal, the spin–orbit shifts and the glass's ε∞, which are VASP's.", "check_against_measurements": {"summary": "This method failed its check, against 20 barriers for holes by photoemission on MoS₂ and WS₂ of one or more layers. A change of insulator was 1.31 eV off (root mean square), where 0.5 was allowed and predicting no change gives 1.28. The values were 1.0 eV off, and the worst, one each of TiO₂ and ZnO, 2.5 eV. Three changes of channel on silica were 0.95 eV off, against 0.57. Six conduction edges by internal photoemission were from 0.4 eV too low to 1.4 eV too high. These figures are from before hydrogen was tethered to the anions in the melt. The channel's gap, which the barrier for electrons subtracts, is unchecked, as are the density, the permittivity and the bonds.", "properties": {}}, "caveats": ["The barriers rest on the dipoles of the film's faces, which the potential and the assumed amount of hydrogen set, and the standard errors leave that out. The potential feels no long-range field, and nothing keeps a film unpolarised. So a stack's barriers are for the film's middle, between faces whose own can differ by 2 eV. An insulator that is grown on a sheet may meet it quite differently, and its screening of the sheet's gap isn't included.", "A stack has a gap if r²SCAN gives it over 0.3 eV at its one k-point. The others are averaged in, and the mean is unsound if they are the majority.", "By our own rule, a cell is partly crystallised if its cations' strongest Bragg peak is over half a perfect crystal's. Glassy ones have 0.15 to 0.4 of it, and some lie between.", "The hybrid's gaps of these glasses can miss those of real films by about 2 eV either way. Silica's is 9.9 eV against a measured 8.9 (Afanas'ev and Stesmans, 2000).", "The quick quench leaves defects in some films, such as molecules of water, or silicon with under four anions."], "this_stack": {"electron_barrier_ev": 1.268, "hole_barrier_ev": 2.548, "r2scan_gap_at_one_k_point_ev": 2.058}, "mean_of_all_stacks": {"electron_barrier_ev": 1.098, "hole_barrier_ev": 2.716, "percent_with_a_gap": 100.0}, "partly_crystallised": false, "strongest_bragg_peak_of_the_cations": 0.354, "closest_pair_across_without_hydrogen": {"atoms": "S–O", "angstrom": 2.99}, "hydrogens_on_no_anion": 0, "oxygens_with_two_or_more_hydrogens": 0, "quench_ps": 14.7, "structure_from_learned_potential": {"lattice_angstrom": [[11.0, 0.0, 0.0], [-5.5, 9.526, 0.0], [0.0, 0.0, 25.137]], "sites_fractional": [["Mo", 0.1716, 0.6787, 0.0626], ["S", 0.839, 0.3462, 0.0006], ["S", 0.8375, 0.3462, 0.1244], ["Mo", 0.3394, 0.013, 0.0622], ["S", 0.0056, 0.6789, 0.0005], ["S", 0.0047, 0.679, 0.1242], ["Mo", 0.172, 0.1805, 0.0624], ["S", 0.8383, 0.8462, 0.001], ["S", 0.8392, 0.8464, 0.1243], ["Mo", 0.3382, 0.5133, 0.0618], ["S", 0.0053, 0.1813, 0.0012], ["S", 0.0057, 0.1801, 0.1248], ["Mo", 0.5064, 0.8466, 0.0628], ["S", 0.1696, 0.5115, 0.0007], ["S", 0.1721, 0.5128, 0.1245], ["Mo", 0.5057, 0.3462, 0.0617], ["S", 0.1719, 0.0134, 0.0008], ["S", 0.1716, 0.012, 0.1236], ["Mo", 0.6726, 0.6788, 0.0626], ["S", 0.3384, 0.3465, 0.9999], ["S", 0.3401, 0.3493, 0.1231], ["Mo", 0.8389, 0.0136, 0.0627], ["S", 0.5072, 0.6804, 0.0011], ["S", 0.5054, 0.6791, 0.1243], ["Mo", 0.6722, 0.1799, 0.0623], ["S", 0.3395, 0.8457, 0.0013], ["S", 0.3389, 0.8465, 0.1243], ["Mo", 0.8385, 0.512, 0.0623], ["S", 0.5055, 0.1788, 0.0001], ["S", 0.5056, 0.1802, 0.1239], ["Mo", 0.0051, 0.8453, 0.0622], ["S", 0.673, 0.5132, 0.0003], ["S", 0.6717, 0.5117, 0.1241], ["Mo", 0.0043, 0.3462, 0.0631], ["S", 0.6724, 0.0131, 0.0006], ["S", 0.6725, 0.0142, 0.1245], ["O", 0.0786, 0.3805, 0.8447], ["O", 0.6472, 0.0841, 0.7932], ["O", 0.1087, 0.6258, 0.8223], ["O", 0.2902, 0.5392, 0.3805], ["O", 0.1216, 0.3803, 0.3067], ["O", 0.1597, 0.8249, 0.6461], ["O", 0.0061, 0.3502, 0.541], ["Ga", 0.7377, 0.8135, 0.7268], ["Ga", 0.3742, 0.4138, 0.6257], ["O", 0.344, 0.6633, 0.903], ["Nb", 0.0998, 0.382, 0.4748], ["O", 0.0185, 0.3404, 0.4075], ["O", 0.9748, 0.1438, 0.4827], ["O", 0.7863, 0.3543, 0.4956], ["Nb", 0.2237, 0.777, 0.4713], ["O", 1.0, 0.6957, 0.4585], ["Ga", 0.8704, 0.4414, 0.706], ["Ga", 0.0465, 0.3044, 0.7748], ["O", 0.6796, 0.7732, 0.6519], ["O", 0.0571, 0.5834, 0.7099], ["O", 0.5815, 0.8294, 0.3644], ["Ga", 0.9517, 0.4495, 0.8303], ["O", 0.6734, 0.1733, 0.3986], ["O", 0.9229, 0.4998, 0.3632], ["Nb", 0.923, 0.7281, 0.5311], ["O", 0.6957, 0.9695, 0.4649], ["O", 0.6471, 0.8309, 0.5485], ["O", 0.4813, 0.1008, 0.7184], ["O", 0.161, 0.5784, 0.4707], ["Ga", 0.7688, 0.3195, 0.3448], ["Ga", 0.3161, 0.2446, 0.5139], ["Ga", 0.5107, 0.7123, 0.8706], ["O", 0.6408, 0.3892, 0.3989], ["Ga", 0.5728, 0.1202, 0.5711], ["Ga", 0.5263, 0.814, 0.4858], ["Ga", 0.9676, 0.2034, 0.3159], ["O", 0.9153, 0.8892, 0.6942], ["O", 0.5323, 0.5491, 0.3433], ["O", 0.1595, 0.8164, 0.5389], ["Ga", 0.5558, 0.5378, 0.5077], ["O", 0.3835, 0.8182, 0.5286], ["Ga", 0.6347, 0.4903, 0.7044], ["Ga", 0.1244, 0.1638, 0.6239], ["O", 0.4754, 0.1841, 0.8344], ["O", 0.2131, 0.0712, 0.4925], ["O", 0.9128, 0.0367, 0.892], ["Nb", 0.2852, 0.8285, 0.5986], ["Nb", 0.826, 0.8483, 0.8645], ["O", 0.907, 0.8879, 0.5027], ["Nb", 0.6445, 0.2475, 0.8014], ["O", 0.8975, 0.3439, 0.7652], ["O", 0.298, 0.2395, 0.5876], ["Nb", 0.0698, 0.0051, 0.7449], ["O", 0.3103, 0.2275, 0.2246], ["O", 0.9465, 0.3838, 0.649], ["O", 0.3367, 0.2962, 0.3321], ["Ga", 0.6987, 0.016, 0.3947], ["Nb", 0.174, 0.5178, 0.6737], ["O", 0.1891, 0.0512, 0.8023], ["O", 0.0076, 0.7823, 0.3338], ["O", 0.8264, 0.2343, 0.299], ["O", 0.0082, 0.1344, 0.7543], ["O", 0.1974, 0.1012, 0.6816], ["O", 0.2193, 0.7063, 0.3377], ["O", 0.7377, 0.1101, 0.5631], ["Ga", 0.5, 0.9543, 0.7455], ["O", 0.5161, 0.1131, 0.5007], ["Ga", 0.2413, 0.1411, 0.2872], ["O", 0.0444, 0.0823, 0.2911], ["O", 0.8559, 0.0434, 0.3602], ["O", 0.6605, 0.6858, 0.8864], ["Ga", 0.9152, 0.6538, 0.3921], ["O", 0.938, 0.5624, 0.5666], ["Ga", 0.2014, 0.8659, 0.3444], ["O", 0.6092, 0.619, 0.7406], ["Ga", 0.4423, 0.6478, 0.7394], ["O", 0.9279, 0.7845, 0.5988], ["O", 0.7405, 0.6007, 0.5171], ["Nb", 0.9302, 0.9128, 0.3354], ["O", 0.4734, 0.5486, 0.5716], ["Ga", 0.3151, 0.0087, 0.8323], ["O", 0.2558, 0.3648, 0.4868], ["O", 0.474, 0.8613, 0.6289], ["Nb", 0.8342, 0.0236, 0.5332], ["O", 0.6534, 0.8953, 0.8586], ["O", 0.178, 0.351, 0.6383], ["O", 0.5842, 0.845, 0.7387], ["Ga", 0.3957, 0.1506, 0.6674], ["O", 0.5023, 0.3515, 0.4927], ["Ga", 0.177, 0.736, 0.7579], ["O", 0.0552, 0.0008, 0.392], ["Nb", 0.8697, 0.38, 0.5775], ["O", 0.2328, 0.9125, 0.893], ["O", 0.404, 0.0478, 0.6078], ["O", 0.2275, 0.6332, 0.6104], ["O", 0.4755, 0.353, 0.6692], ["Ga", 0.3852, 0.7295, 0.3668], ["Ga", 0.3244, 0.4603, 0.3196], ["Ga", 0.0526, 0.0284, 0.4613], ["O", 0.8192, 0.5734, 0.6786], ["O", 0.6378, 0.3412, 0.2998], ["O", 0.2932, 0.015, 0.3036], ["Ga", 0.1018, 0.4993, 0.3577], ["O", 0.9648, 0.8087, 0.8835], ["O", 0.2318, 0.8921, 0.4172], ["O", 0.6879, 0.3764, 0.7421], ["O", 0.679, 0.3, 0.5981], ["Nb", 0.5367, 0.7379, 0.611], ["O", 0.3438, 0.8841, 0.7917], ["O", 0.8538, 0.8682, 0.7904], ["O", 0.1965, 0.436, 0.7381], ["O", 0.7775, 0.8166, 0.2879], ["Ga", 0.9709, 0.7593, 0.6688], ["Ga", 0.236, 0.5656, 0.8468], ["Ga", 0.5272, 0.3821, 0.3445], ["O", 0.3926, 0.6036, 0.2708], ["O", 0.8043, 0.7405, 0.3913], ["O", 0.7736, 0.3665, 0.8541], ["O", 0.3992, 0.8065, 0.4339], ["Nb", 0.6265, 0.2706, 0.46], ["O", 0.0706, 0.82, 0.7409], ["O", 0.306, 0.7025, 0.7181], ["O", 0.9581, 0.0667, 0.5907], ["O", 0.401, 0.606, 0.8106], ["Ga", 0.6198, 0.6887, 0.3912], ["O", 0.5403, 0.6554, 0.4595], ["O", 0.4021, 0.5777, 0.6662], ["H", 0.6033, 0.2833, 0.2684], ["H", 0.3183, 0.592, 0.2474], ["H", 0.2661, 0.1605, 0.1963], ["H", 0.6793, 0.7654, 0.2785], ["H", 0.0094, 0.0821, 0.9033], ["H", 0.6521, 0.9685, 0.837], ["H", 0.2629, 0.845, 0.9002], ["H", 0.0676, 0.84, 0.8885]]}, "structure_after_r2scan": {"lattice_angstrom": [[11.0, 0.0, 0.0], [-5.5, 9.526, 0.0], [0.0, 0.0, 25.137]], "sites_fractional": [["Mo", 0.1898, 0.7276, 0.0675], ["S", 0.8569, 0.3945, 0.0052], ["S", 0.8557, 0.394, 0.1296], ["Mo", 0.3564, 0.0611, 0.067], ["S", 0.0234, 0.7271, 0.0052], ["S", 0.023, 0.7279, 0.1295], ["Mo", 0.1898, 0.2283, 0.067], ["S", 0.8554, 0.8935, 0.0053], ["S", 0.8565, 0.8942, 0.1293], ["Mo", 0.3563, 0.5618, 0.0667], ["S", 0.023, 0.2283, 0.0051], ["S", 0.0233, 0.2272, 0.1296], ["Mo", 0.5239, 0.8947, 0.0674], ["S", 0.1879, 0.5601, 0.0054], ["S", 0.1902, 0.5613, 0.1296], ["Mo", 0.5233, 0.3946, 0.0667], ["S", 0.1895, 0.0614, 0.0049], ["S", 0.1895, 0.0612, 0.1291], ["Mo", 0.6897, 0.7271, 0.0674], ["S", 0.3564, 0.3951, 0.0045], ["S", 0.357, 0.3963, 0.1284], ["Mo", 0.8565, 0.061, 0.0672], ["S", 0.5242, 0.7285, 0.0052], ["S", 0.523, 0.7275, 0.1294], ["Mo", 0.6898, 0.2275, 0.0671], ["S", 0.3573, 0.894, 0.0056], ["S", 0.3568, 0.8949, 0.1295], ["Mo", 0.8564, 0.5609, 0.0674], ["S", 0.523, 0.2273, 0.0048], ["S", 0.5231, 0.228, 0.1291], ["Mo", 0.023, 0.8941, 0.067], ["S", 0.6905, 0.5611, 0.0049], ["S", 0.6893, 0.5602, 0.1295], ["Mo", 0.0228, 0.3941, 0.0678], ["S", 0.6901, 0.0611, 0.0049], ["S", 0.6904, 0.0615, 0.1295], ["O", 0.0874, 0.3759, 0.8403], ["O", 0.6377, 0.0694, 0.787], ["O", 0.103, 0.6142, 0.8199], ["O", 0.2648, 0.5055, 0.3858], ["O", 0.1138, 0.3574, 0.3059], ["O", 0.1514, 0.7983, 0.6393], ["O", 0.0149, 0.3384, 0.5358], ["Ga", 0.7296, 0.802, 0.7237], ["Ga", 0.3748, 0.4052, 0.6244], ["O", 0.3436, 0.6662, 0.9029], ["Nb", 0.1009, 0.365, 0.4679], ["O", 0.9994, 0.3093, 0.4042], ["O", 0.9725, 0.1228, 0.4794], ["O", 0.7811, 0.3328, 0.4958], ["Nb", 0.214, 0.7549, 0.4654], ["O", 0.9912, 0.6764, 0.4542], ["Ga", 0.8768, 0.4306, 0.7014], ["Ga", 0.0652, 0.3098, 0.7693], ["O", 0.6598, 0.7822, 0.6491], ["O", 0.0655, 0.5771, 0.7065], ["O", 0.5711, 0.8026, 0.3638], ["Ga", 0.9512, 0.4328, 0.8262], ["O", 0.6591, 0.1442, 0.3997], ["O", 0.9055, 0.473, 0.3618], ["Nb", 0.9153, 0.7043, 0.5277], ["O", 0.6898, 0.9438, 0.4628], ["O", 0.6331, 0.8107, 0.546], ["O", 0.4641, 0.0759, 0.7151], ["O", 0.1442, 0.5567, 0.4662], ["Ga", 0.7513, 0.2907, 0.3466], ["Ga", 0.3091, 0.2252, 0.5128], ["Ga", 0.5113, 0.7151, 0.8714], ["O", 0.6291, 0.3618, 0.4024], ["Ga", 0.5776, 0.088, 0.5792], ["Ga", 0.516, 0.7908, 0.4821], ["Ga", 0.9571, 0.1811, 0.3164], ["O", 0.9044, 0.8702, 0.6911], ["O", 0.5116, 0.5138, 0.3462], ["O", 0.1526, 0.8052, 0.5331], ["Ga", 0.546, 0.5164, 0.5078], ["O", 0.3671, 0.7923, 0.5232], ["Ga", 0.6361, 0.475, 0.7012], ["Ga", 0.1189, 0.1547, 0.6231], ["O", 0.4695, 0.1776, 0.8294], ["O", 0.2153, 0.0564, 0.4859], ["O", 0.9072, 0.05, 0.8888], ["Nb", 0.2851, 0.8395, 0.5905], ["Nb", 0.8271, 0.8598, 0.8634], ["O", 0.9061, 0.8667, 0.4989], ["Nb", 0.6377, 0.2318, 0.7972], ["O", 0.9086, 0.3367, 0.7595], ["O", 0.2889, 0.2314, 0.5854], ["Nb", 0.0556, 0.9894, 0.7444], ["O", 0.3349, 0.2647, 0.2429], ["O", 0.9652, 0.3846, 0.6445], ["O", 0.3117, 0.2583, 0.3455], ["Ga", 0.6877, 0.9891, 0.3929], ["Nb", 0.183, 0.5191, 0.6684], ["O", 0.1803, 0.0371, 0.7994], ["O", 0.9902, 0.7545, 0.3294], ["O", 0.8168, 0.2136, 0.2999], ["O", 0.0221, 0.1409, 0.7455], ["O", 0.187, 0.0841, 0.6786], ["O", 0.1981, 0.6757, 0.3385], ["O", 0.7545, 0.1034, 0.5582], ["Ga", 0.478, 0.925, 0.7424], ["O", 0.5197, 0.0889, 0.5076], ["Ga", 0.2328, 0.1253, 0.2899], ["O", 0.0355, 0.0628, 0.288], ["O", 0.8445, 0.0165, 0.358], ["O", 0.6668, 0.6969, 0.8871], ["Ga", 0.8997, 0.6287, 0.3891], ["O", 0.9353, 0.5419, 0.5619], ["Ga", 0.1851, 0.8386, 0.3401], ["O", 0.6117, 0.6065, 0.7362], ["Ga", 0.4383, 0.6321, 0.74], ["O", 0.9193, 0.7628, 0.5954], ["O", 0.732, 0.5807, 0.5142], ["Nb", 0.9212, 0.8901, 0.3303], ["O", 0.4689, 0.5385, 0.5707], ["Ga", 0.3093, 0.0022, 0.8322], ["O", 0.2561, 0.3474, 0.4819], ["O", 0.499, 0.9022, 0.6134], ["Nb", 0.8329, 0.0018, 0.5295], ["O", 0.6502, 0.8981, 0.8576], ["O", 0.1789, 0.3457, 0.6384], ["O", 0.5807, 0.8292, 0.7417], ["Ga", 0.3821, 0.1355, 0.6669], ["O", 0.4987, 0.3288, 0.4964], ["Ga", 0.1748, 0.7291, 0.7567], ["O", 0.0426, 0.9733, 0.388], ["Nb", 0.8737, 0.3591, 0.573], ["O", 0.2329, 0.9216, 0.8958], ["O", 0.3854, 0.0436, 0.6034], ["O", 0.276, 0.6522, 0.6112], ["O", 0.4721, 0.3393, 0.6672], ["Ga", 0.3709, 0.6944, 0.3618], ["Ga", 0.3077, 0.4268, 0.3266], ["Ga", 0.0499, 0.0078, 0.4573], ["O", 0.8213, 0.5593, 0.6756], ["O", 0.6075, 0.2976, 0.3052], ["O", 0.2674, 0.9832, 0.2958], ["Ga", 0.083, 0.4731, 0.3561], ["O", 0.9689, 0.8298, 0.8858], ["O", 0.2246, 0.874, 0.4117], ["O", 0.6881, 0.3576, 0.7365], ["O", 0.6902, 0.271, 0.6036], ["Nb", 0.5151, 0.7329, 0.6074], ["O", 0.3349, 0.8732, 0.7947], ["O", 0.8567, 0.8721, 0.788], ["O", 0.2175, 0.4522, 0.7354], ["O", 0.7604, 0.7967, 0.2859], ["Ga", 0.9678, 0.7468, 0.6655], ["Ga", 0.2373, 0.5655, 0.8469], ["Ga", 0.5054, 0.3463, 0.3511], ["O", 0.3815, 0.6067, 0.2908], ["O", 0.7923, 0.7166, 0.3885], ["O", 0.7725, 0.3485, 0.8485], ["O", 0.3873, 0.7797, 0.4293], ["Nb", 0.6165, 0.2414, 0.4636], ["O", 0.07, 0.8111, 0.7353], ["O", 0.3208, 0.7196, 0.717], ["O", 0.959, 0.0488, 0.5873], ["O", 0.4035, 0.6024, 0.8121], ["Ga", 0.6087, 0.6632, 0.3903], ["O", 0.5297, 0.6311, 0.4583], ["O", 0.406, 0.5702, 0.6659], ["H", 0.5798, 0.2583, 0.27], ["H", 0.3167, 0.6088, 0.2654], ["H", 0.3211, 0.2378, 0.2059], ["H", 0.6601, 0.7583, 0.2832], ["H", 0.0044, 0.1001, 0.8996], ["H", 0.6466, 0.9654, 0.8331], ["H", 0.2597, 0.8529, 0.9054], ["H", 0.0712, 0.8592, 0.8928]]}, "definitions": "The barrier for holes is the channel's valence edge less the insulator's, and that for electrons is the insulator's conduction edge less the channel's. By our own rule, the glass's valence edge passes over one filled level for every 20 anions, which in oxides usually puts it 0.2 to 0.7 eV under the highest, and with nitrogen can put it further. Its conduction edge passes over up to as many empty levels that are spread over fewer than ten atoms.", "run_times": ["r²SCAN and HSE06 on the channel in our DFT code, 2 runs (3 to 12 atoms): 8 to 30 s each on 16 vCPUs (AMD EPYC, Intel Xeon).", "melt, quench and vibrations of the glass with PET-MAD, 6 runs (112 atoms): 2,828 to 3,188 s each on 4 vCPUs (AMD EPYC).", "r²SCAN relaxation of the glass in our DFT code, 6 runs (112 atoms): 239 to 652 s each on 16 vCPUs (AMD EPYC).", "levels of the glass in our DFT code, once with HSE06 and twice with dielectric-dependent PBE0, 6 runs (112 atoms): 345 to 724 s each on 16 vCPUs (AMD EPYC, Intel Xeon).", "melt and quench of the film with PET-MAD, 16 runs (135 atoms): 1,476 to 3,249 s each on 4 vCPUs (AMD EPYC, Intel Xeon).", "relaxation of the sheet on the film with PET-MAD and D3, 16 runs (171 atoms): 397 to 659 s each on 4 vCPUs (AMD EPYC, Intel Xeon).", "r²SCAN+rVV10 relaxation of the stack in our DFT code, 16 runs (171 atoms): 58 to 159 s each on 16 vCPUs (AMD EPYC, Intel Xeon)."]}